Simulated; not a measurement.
{"formula": "Cs2GeF4", "space_group": "P2_1/m", "property": "orbital make-up of the electronic states", "method": {"name": "r²SCAN, with Löwdin's projections of the states", "program": "our DFT code", "known_error": "In our tests on 61 crystals, our DFT code and VASP agreed within 0.05 eV on a centre and 1 point on a share nine times in ten, but another choice of orbitals often changes a share by 10 to 60% of itself, and typically moves a centre by 0.1 eV, or by 0.3 for an early metal's d and 0.7 for a metal's p."}, "notes": ["Our DFT code projects the states on free atoms' orbitals, made orthogonal by Löwdin's method, and our own script averages over energy, so counts and shares are approximate.", "A shell's centre is the mean energy of the middle 80% of its filled states, over all its element's atoms, and its marks are the means around their 10% and 90% points. Its count includes its share of the bonds, so a formally empty shell has one too.", "What a shell has below the lowest energy that is counted, as in the 2s bands of N, O and F, is left out, so its count can be short.", "Energies are from the valence-band top, and states are counted down to −12 eV, or −17 for Cs 5p and Ge 4s. A shell may have gaps between its marks, so its centre is a mean and needn't be a level. Weight in a distant band can pull a mark far out, and the centre too.", "The shares of the highest filled and the lowest empty state are means over any states that are degenerate with them. Those within 0.3 eV can differ, since a flatter band nearby can outweigh that state.", "The empty d shell of Cs isn't projected on, so the other atoms' shares take in part of that weight.", "These states are calculated without spin–orbit coupling, which would split Cs 5p.", "The remaining notes are on the crystal's structure and ground state.", "The gap of a halide in r²SCAN is typically 25 to 35% too narrow, by our tests."], "caution": "Some of these results are doubtful; see the notes after them.", "values": {"filled_shells": {"Cs 5p": {"electrons_per_atom": 6.0, "centre_eV": -5.75, "lower_mark_eV": -6.0, "upper_mark_eV": -4.9}, "Ge 4s": {"electrons_per_atom": 1.5, "centre_eV": -3.48, "lower_mark_eV": -7.3, "upper_mark_eV": 0.0}, "Ge 4p": {"electrons_per_atom": 1.1, "centre_eV": -2.42, "lower_mark_eV": -4.6, "upper_mark_eV": -0.1}, "F 2p": {"electrons_per_atom": 5.7, "centre_eV": -2.52, "lower_mark_eV": -5.2, "upper_mark_eV": -0.2}}, "shares_within_0.3_eV_of_the_valence_band_top_percent": {"F 2p": 76, "Ge 4s": 11, "Ge 4p": 7, "the rest": 6}, "shares_within_0.3_eV_of_the_conduction_band_bottom_percent": {"Ge 4p": 48, "F 2p": 7, "Ge 4s": 1, "the rest": 44}, "shares_of_the_highest_filled_state_percent": {"F 2p": 50, "Ge 4s": 30, "Ge 4p": 17, "the rest": 3}, "shares_of_the_lowest_empty_state_percent": {"Ge 4p": 45, "F 2p": 7, "the rest": 47}}, "structure": {"cell": {"a": 7.852, "b": 5.59, "c": 10.113, "beta": 109.06}, "sites": [["Cs", "2e", 0.2093, 0.25, 0.0896], ["Cs", "2e", 0.7805, 0.25, 0.5729], ["Ge", "2e", 0.3785, 0.25, 0.7421], ["F", "2e", 0.1794, 0.25, 0.5827], ["F", "2e", 0.8798, 0.25, 0.8674], ["F", "4f", 0.4853, 0.0152, 0.6726]], "relaxed_in": "r²SCAN", "starting_structure": "a calculated one from the Alexandria database"}, "ground_state": {"method": "r²SCAN", "program": "our DFT code", "energy_above_hull_meV_per_atom": 102, "magnetic_order": "none"}, "notes_on_the_results": {"notes": ["The highest energy at which Cs 5p holds most of the states is −5.41 eV, and the next band begins 1.00 eV above that.", "The rest of the states lies in shells that aren't named, such as most elements' outer s, or in no orbital, as between the atoms. At the conduction-band bottom it is so large that the named shells are a poor description. Most metals' empty p shells aren't projected on, so their neighbours' counts and shares take in part of that weight.", "The remaining notes are on the crystal's structure and ground state.", "The crystal's relaxation moved far from the starting structure."]}, "run_times": {"this_property": ["Our DFT code, r²SCAN single point with density of states (14 atoms, 60 k-points, 480-point k-mesh for the density of states): 49 s on 16 vCPUs (Intel Xeon)."]}}